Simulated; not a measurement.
{"formula": "Ba2HCl2F", "space_group": "P4/nmm", "property": "relaxed structure and formation energy", "method": {"name": "r²SCAN", "program": "dft", "known_error": "On oxides and halides in our tests, it missed measured formation enthalpies by 0.07 eV per atom and volumes by 1% on average. Its competing phases and elements may have used any of our builds. Put on one zero, their energies agreed within 0.13 meV per atom in nine of ten, but about one magnetic run in fifty ended in another state."}, "notes": ["A learned potential took the relaxation's first steps, and DFT finished it. No distortion of lower symmetry was looked for, except any that an order of spins or orbitals brings, so the crystal may be unstable against one.", "The hull is built from a list of measured and predicted phases of these elements, in the same method. Most of those were relaxed by a learned potential and then loosely by DFT, which in a few left the potential's cell as it was.", "A label such as Ba1 counts that element's sites, in the structure's order.", "The formation energy is relative to bcc Ba, H₂ molecules, Cl₂ molecules and F₂ molecules.", "Our list of phases has no other structure of this formula, so none was compared.", "The gap of a halide in r²SCAN is typically 25 to 35% too narrow, by our tests."], "values": {"formation_energy_eV_per_atom": -2.748, "energy_above_hull_meV_per_atom": 0, "cohesive_energy_eV_per_atom": 4.4, "band_gap_eV": 4.13, "gap_is_direct": false, "least_direct_gap_eV": 4.25, "density_g_per_cm3": 4.33, "volume_Å3_per_atom": 23.38, "magnetic_order": "none", "dimensions_of_bonding": 3, "is_polar": false, "nearest_neighbours_Å": {"Ba–F": 2.65, "Ba–H": 2.66, "Ba–Cl": 3.21}, "neighbours": {"Ba1": "4 H at 2.66 Å and 5 Cl (1 at 3.21 and 4 at 3.27 Å) [1 more Cl at 4.01 Å]", "Ba2": "4 F at 2.65 Å and 5 Cl (1 at 3.25 and 4 at 3.29 Å) [1 more Cl at 4.00 Å]", "H": "4 Ba at 2.66 Å", "Cl1": "5 Ba (1 at 3.21 and 4 at 3.29 Å)", "Cl2": "5 Ba (1 at 3.25 and 4 at 3.27 Å)", "F": "4 Ba at 2.65 Å"}, "lowest_mixture_of_other_formulas": [{"formula": "BaClF", "space_group": "P4/nmm", "share_of_atoms": 0.5, "formation_energy_eV_per_atom": -3.637, "structure_is_from": "the Materials Project"}, {"formula": "BaHCl", "space_group": "P4/nmm", "share_of_atoms": 0.5, "formation_energy_eV_per_atom": -1.859, "structure_is_from": "the Materials Project"}], "energy_above_that_mixture_meV_per_atom": 0}, "structure": {"origin_choice": 2, "cell": {"a": 4.403, "c": 14.471}, "sites": [["Ba", "2c", 0.25, 0.25, 0.1036], ["Ba", "2c", 0.25, 0.25, 0.6021], ["H", "2a", 0.75, 0.25, 0], ["Cl", "2c", 0.25, 0.25, 0.3254], ["Cl", "2c", 0.25, 0.25, 0.8264], ["F", "2b", 0.75, 0.25, 0.5]], "relaxed_in": "r²SCAN", "before_relaxation": {"source": "a calculated one, made by putting other elements into a structure from the Materials Project or the Crystallography Open Database and relaxing it with the learned potential PET-OMat", "space_group": "P4/nmm", "origin_choice": 2, "cell": {"a": 4.435, "c": 14.73}, "sites": [["Ba", "2c", 0.25, 0.25, 0.1027], ["Ba", "2c", 0.25, 0.25, 0.6034], ["H", "2a", 0.75, 0.25, 0], ["Cl", "2c", 0.25, 0.25, 0.3237], ["Cl", "2c", 0.25, 0.25, 0.8258], ["F", "2b", 0.75, 0.25, 0.5]]}}, "notes_on_the_results": {"notes": ["Through its 4 H and 5 Cl, Ba1 shares faces with 4 Ba, edges with 8 Ba, and corners with 4 Ba. Through its 5 Cl and 4 F, Ba2 shares faces with 4 Ba, edges with 8 Ba, and corners with 4 Ba.", "No moments survive from a start with parallel spins.", "The band gap is indirect, from a point near k = (0.32, 0, 0.5) to Z. The least direct gap lies at Z. Here k is in the reciprocal axes of the conventional cell."]}, "run_times": {"relaxation_and_ground_state": ["The learned potential PET-MAD, first guess at the structure, which DFT may not use (12 atoms): 15 s on 4 vCPUs (AMD EPYC).", "r²SCAN single point, 2 runs (12 atoms): 9 s (32 k-points, spin-polarised) and 15 s (144 k-points) on 4 vCPUs (Intel Xeon 6975P-C).", "r²SCAN relaxation (12 atoms, 32 k-points, 5 steps): 12 s on 16 vCPUs (AMD EPYC).", "r²SCAN single point with band energies (12 atoms, 32 k-points, bands at 43 k-points): 10 s on 16 vCPUs (AMD EPYC).", "r²SCAN single point with band energies (12 atoms, 32 k-points, bands at 10 k-points): 22 s on 4 vCPUs (AMD EPYC 7R43).", "Together these used 9.9 vCPU-minutes."]}}